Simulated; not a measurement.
{"material": "amorphous Ge₃₀Se₅₀Te₂₀", "nominal_atomic_percent": {"Ge": 30.0, "Se": 50.0, "Te": 20.0}, "how_its_cells_were_made": "A learned potential (a NEP) cooled 6 melts of about 100 atoms (starting temperature 1200 K) at 0.7 K/ps, under 0.3 GPa, and another, PET-MAD, annealed them. VASP, in r²SCAN+rVV10 without spin, then relaxed each glass's atoms and volume at 0 K. The melts were cooled under a load, which was chosen to bring six trial glasses near their measured densities. So fast a quench leaves more disorder than a real glass has, and the composition may really crystallise or unmix.", "cell": "Number 2 of 6. One cell's values scatter about the glass's.", "atoms_in_the_cell": {"Ge": 30, "Se": 50, "Te": 20}, "structure": {"method": "A learned potential's quench, last relaxed in r²SCAN+rVV10 by our DFT code.", "cubic_cell_side_angstrom": 14.951, "positions_angstrom": {"Ge": [[10.2, 0.26, 5.64], [13.65, 14.31, 10.96], [3.78, 13.63, 0.38], [4.93, 12.14, 6.93], [5.45, 1.46, 11.75], [10.73, 12.29, 10.11], [1.68, 10.03, 6.66], [8.78, 6.81, 5.11], [0.43, 6.71, 13.52], [14.42, 8.29, 9.08], [9.91, 8.91, 2.79], [3.24, 8.44, 11.83], [7.95, 13.61, 8.15], [11.45, 8.95, 9.12], [7.27, 11.76, 1.5], [3.97, 2.71, 9.31], [12.83, 14.87, 13.93], [1.19, 7.1, 1.41], [6.13, 3.36, 0.18], [3.63, 1.26, 2.07], [3.5, 10.94, 13.64], [11.46, 2.83, 6.84], [7.56, 5.77, 12.71], [3.0, 4.18, 6.23], [11.77, 14.47, 2.45], [7.1, 10.64, 4.54], [12.19, 5.46, 8.35], [12.49, 6.77, 1.07], [9.1, 5.53, 1.17], [2.29, 6.83, 4.85]], "Se": [[6.49, 11.76, 8.71], [6.64, 0.46, 7.53], [2.22, 0.46, 0.32], [10.92, 8.03, 4.67], [5.79, 10.1, 2.67], [12.8, 13.01, 9.17], [2.71, 11.54, 0.85], [6.38, 1.33, 13.93], [9.2, 2.23, 6.48], [9.73, 13.09, 6.62], [5.61, 5.37, 14.0], [12.49, 0.84, 6.04], [11.15, 13.8, 0.27], [1.3, 4.66, 4.66], [9.7, 10.5, 8.9], [5.28, 14.47, 2.0], [3.96, 6.36, 6.47], [4.79, 12.95, 13.27], [3.16, 13.6, 7.5], [9.39, 6.61, 14.02], [3.88, 3.28, 11.59], [11.22, 5.05, 2.09], [10.38, 6.81, 9.13], [11.85, 3.24, 9.15], [4.44, 2.42, 5.56], [0.48, 0.54, 9.93], [12.42, 12.5, 3.64], [9.18, 11.18, 3.31], [9.13, 14.08, 10.18], [13.6, 1.05, 2.54], [0.61, 8.46, 5.26], [1.7, 9.04, 8.83], [2.23, 10.62, 11.68], [14.2, 6.69, 2.73], [9.67, 0.19, 3.32], [1.65, 5.26, 14.95], [12.09, 4.97, 6.01], [14.39, 13.28, 13.0], [4.01, 10.03, 6.22], [4.38, 3.49, 1.8], [1.62, 6.7, 11.47], [11.96, 0.76, 11.89], [2.0, 3.44, 8.28], [14.36, 5.9, 9.19], [6.3, 12.83, 5.12], [0.58, 8.75, 14.75], [12.98, 8.95, 7.3], [11.38, 8.92, 0.91], [4.46, 8.77, 13.85], [8.26, 3.34, 1.25]], "Te": [[10.95, 11.58, 12.56], [13.13, 9.34, 11.08], [0.21, 12.15, 6.25], [4.49, 14.8, 9.49], [7.41, 8.84, 6.32], [6.08, 4.02, 8.43], [14.37, 11.79, 2.21], [7.79, 10.0, 14.59], [12.87, 6.07, 13.52], [4.91, 7.74, 9.92], [1.37, 12.84, 3.9], [2.54, 1.14, 4.44], [13.47, 2.07, 0.22], [7.72, 7.38, 2.5], [3.37, 7.64, 2.65], [2.34, 14.43, 11.39], [8.21, 11.99, 12.77], [9.07, 3.94, 11.76], [7.23, 7.95, 11.28], [7.67, 2.36, 9.97]]}}, "density": {"method": "The volume that VASP's r²SCAN+rVV10 gave after the learned potential's quench.", "known_error": "It was about 4% under the measured density in 32 chalcogenide glasses and films.", "g_per_cm3": 4.31}, "thermal_conductivity": {"method": "Calculated by the harmonic theory of Allen and Feldman, in r²SCAN+rVV10 without spin, by our plane-wave PAW DFT code. That relaxed the cell's atoms again at its volume, to 0.003 eV/Å, and found its force constants by perturbation theory, at 300 eV and Γ. They were interpolated to 4×4×4 wavevectors, with the long-ranged forces of the Born charges. A mode's diffusivity sums its couplings to the others by the heat flux, and we gave that sum's delta function a Gaussian's standard deviation of 0.37 meV, which is four spacings of the lower half of the modes. The modes have Bose–Einstein statistics, and the structure is frozen at every temperature. Anharmonicity, the long free paths of sound waves, any electrons' heat and a film's interfaces are left out.", "known_error": "It usually reads low, and it failed its check on changes. For about 35 chalcogenide glasses and films at room temperature, it gave a median of about 0.75 of the measured value, and 0.6 to 1.15 for eight in ten. Most bulk selenides read about 0.7, as did Ge₂Sb₂Te₅, the best-measured film, while one laboratory's films and two Te-rich glasses mostly read high. It followed the changes among bulk Ge–Ga–Se glasses, but among like tellurides it did worse than assuming none. Other temperatures are unchecked, and many such glasses soften or crystallise below 600 K.", "at_300_k_w_per_m_k": 0.129, "along_x_y_and_z_at_300_k_w_per_m_k": [0.118, 0.14, 0.131], "by_temperature_w_per_m_k": {"100 K": 0.116, "150 K": 0.123, "200 K": 0.127, "250 K": 0.128, "300 K": 0.129, "400 K": 0.131, "500 K": 0.131, "600 K": 0.131}}, "dielectric_response": {"method": "Perturbation theory in r²SCAN+rVV10 by our DFT code, on one shifted k-point, with the ions' part from the harmonic modes at Γ. One soft mode can dominate that part in a cell.", "known_error": "These weren't checked against measurements, and defect levels in a quenched cell's gap can inflate them. In 99 chalcogenide cells the electronic constant was a median 6% above that of a method in VASP, and the static one 9%.", "electronic_dielectric_constant": 7.16, "static_dielectric_constant": 10.2, "mean_born_charges_e": {"Ge": 2.29, "Se": -1.34, "Te": -0.09}}, "run_times": ["r²SCAN+rVV10 relaxation, perturbation theory with a field and Allen–Feldman sums in our DFT code (100 atoms): 3,576 s on 16 vCPUs (AMD EPYC)."]}